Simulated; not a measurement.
{"formula": "TlPt3O4", "space_group": "Fm-3m", "property": "effective masses", "method": {"name": "r²SCAN without spin–orbit coupling or phonons, as the bare bands' conductivity masses, averaged over each edge's carriers at 300 K", "program": "The DFT code and BoltzTraP2 26.3.1"}, "notes": ["The distance to the next band is the least at one k-point, among the states within 0.1 eV of the edge.", "Spin–orbit coupling on its heavy atoms can change the masses markedly.", "Coordinates of k are in the reciprocal axes of the conventional cell.", "The remaining notes are on the crystal's structure and ground state.", "In our tests on compounds of Rh, Ir, Pd, Pt or Au with oxygen or a halogen, the gap in r²SCAN was typically 30 to 50% narrower than HSE06's, which may itself be too wide.", "With spin–orbit coupling a gap in r²SCAN is usually too narrow, so it needn't be nearer the real one than the gap without."], "caution": "Some of these results are doubtful; see the notes after them.", "structure": {"cell": {"a": 9.686}, "sites": [["Tl", "4a", 0, 0, 0], ["Tl", "4b", 0.5, 0.5, 0.5], ["Pt", "24d", 0, 0.25, 0.25], ["O", "32f", 0.1426, 0.1426, 0.1426]], "relaxed_in": "r²SCAN", "starting_structure": "a calculated one from the Materials Project"}, "values": {"electron_mass_mₑ": 1.1, "electron_density_of_states_mass_mₑ": 2.7, "effective_density_of_conduction_states_at_300_K_per_cm3": 1.1e+20, "conduction_bottom_at": "near k = (0.11, 0.11, 0.11)", "distance_to_the_next_conduction_band_eV": 0.01, "hole_mass_mₑ": 1.6, "hole_density_of_states_mass_mₑ": 4.2, "effective_density_of_valence_states_at_300_K_per_cm3": 2.2e+20, "valence_top_at": "X", "distance_to_the_next_valence_band_eV": 0.0}, "ground_state": {"method": "r²SCAN", "program": "dft", "energy_above_hull_meV_per_atom": 0, "magnetic_order": "none"}, "notes_on_the_results": {"notes": ["HSE06 puts the conduction bottom at Γ, so the electrons' masses may differ from these.", "HSE06 puts the valence top at Γ, so the holes' masses may differ from these.", "With spin–orbit coupling the valence top is at Γ, so the holes' masses may differ from these."], "on_the_method": {"known_error": "Spin–orbit coupling takes much of this crystal's gap, so these masses can be far off, which our tests don't cover."}}, "run_times": {"this_property": ["r²SCAN single point with band energies, 3 runs (16 atoms, 4×4×4 k-mesh): from 7 s (bands at 1 k-point) to 14 s (bands at 58 k-points) on 4 vCPUs, summing to 29 s.", "r²SCAN single point with band energies, 4 runs (16 atoms, 4×4×4 k-mesh): from 12 s (bands at 92 k-points) to 61 s (bands at 320 k-points) on 16 vCPUs (Intel Xeon), summing to 1.9 min.", "BoltzTraP2, band interpolation and Boltzmann transport (16 atoms, 9 bands, 371 irreducible k-points): 11 s on 4 vCPUs (AMD EPYC).", "Together these used 33 vCPU-minutes."]}}